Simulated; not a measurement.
{"formula": "CoSn2O5", "space_group": "Cmcm", "property": "altermagnetism and spin splitting", "method": {"name": "r²SCAN+U (U = 2.3 eV on Co)", "program": "dft", "known_error": "Its classing of a given order agreed with a second analysis for all 137 antiferromagnets in our tests, so it is as sure as the calculated order and structure."}, "notes": ["The values leave out spin–orbit coupling.", "The remaining notes are on the crystal's structure and ground state.", "In our tests on oxides, the gap in r²SCAN with a U missed measured ones by 0.5 eV on average, and was about as often too wide as too narrow.", "r²SCAN+U can choose the wrong magnetic order, or give one to a crystal that really has none."], "structure": {"cell": {"a": 3.937, "b": 10.351, "c": 10.255}, "sites": [["Co", "4c", 0, 0.1862, 0.25], ["Sn", "8f", 0, 0.1363, 0.5668], ["O", "4c", 0, 0.777, 0.25], ["O", "8f", 0, 0.0515, 0.1137], ["O", "8f", 0, 0.3059, 0.0628]], "relaxed_in": "r²SCAN+U (U = 2.3 eV on Co)", "starting_structure": "a calculated one from the Open Quantum Materials Database"}, "values": {"is_altermagnet": false, "largest_spin_moment_within_a_sphere_μB": 2.56}, "ground_state": {"method": "r²SCAN+U", "program": "dft", "energy_above_hull_meV_per_atom": 49, "magnetic_order": "antiferromagnetic"}, "notes_on_the_results": {"notes": ["In the calculated order, spins are opposed in all of the Co–Co pairs at 3.94 Å and in half at 5.54 Å. The real crystal's pattern can be another.", "It isn't an altermagnet, since a translation takes one spin's atoms to the other's, which makes the two spins' bands the same at every k-point. None of the orders that were searched is one."]}}